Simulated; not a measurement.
{"formula": "TeSe5", "space_group": "C2", "property": "Seebeck coefficient against doping and temperature", "of": {"carriers": "electrons"}, "method": {"name": "Boltzmann equation at a constant relaxation time, on r²SCAN's bands with spin–orbit coupling and without rVV10", "program": "The DFT code and BoltzTraP2 26.3.1", "known_error": "In our tests on 18 doped crystals with gaps under 1 eV in r²SCAN, it missed 76 measured coefficients by 24 μV/K in the median, and nine in ten by under 100. Our checks add no k-points between the lines that a note describes, so a value can occasionally be off by several times what they show, above all where many bands cross near an edge, as in a supercell."}, "notes": ["Each mass is that of one parabolic band with as many electrons and the same conductivity or Seebeck coefficient. Those are of the electrons alone, and count the undoped crystal's own among them.", "The values without an axis are for grains of all orientations side by side. In so low a symmetry the axes are the conductivity's principal ones, which are found anew at each doping and temperature.", "While one sign of carrier conducts, the coefficient depends on how the relaxation time changes with energy, and not on its length. The second set of values has scattering in proportion to the density of states, which in doped crystals missed measurements by more, nearly always falling short, and sometimes had the wrong sign.", "Doping only moves the Fermi level in the static crystal's bands, which is crude at 10²¹ per cm³. Phonon drag and polarons are left out, and whether the crystal can be so doped or so heated isn't calculated.", "The remaining notes are on the crystal's structure and ground state.", "Without spin–orbit coupling, a narrow gap in r²SCAN+rVV10 of a compound of Sb, Te, Hg or Tl can be too wide as well as too narrow."], "caution": "Some of these results are doubtful; see the notes after them.", "values": {"net_doping_per_cm3": [1e+18, 1e+19, 1e+20, 1e+21], "seebeck_coefficient_microvolt_per_K": {"300 K": [-351, -168, -66, -49], "600 K": [-471, -281, -145, -93], "900 K": [-367, -385, -224, -128]}, "seebeck_coefficient_with_scattering_by_density_of_states_microvolt_per_K": {"300 K": [-297, -116, 16, 18], "600 K": [-386, -193, -27, 31], "900 K": [-423, -264, -84, 26]}, "seebeck_coefficient_by_axis_microvolt_per_K": {"best conducting": {"300 K": [-355, -171, -63, -52], "600 K": [-471, -281, -139, -96], "900 K": [-348, -382, -221, -131]}, "second": {"300 K": [-348, -165, -65, -42], "600 K": [-468, -279, -146, -97], "900 K": [-389, -386, -227, -132]}, "third": {"300 K": [-345, -163, -74, -51], "600 K": [-473, -285, -155, -83], "900 K": [-383, -390, -230, -119]}}, "conductivity_over_relaxation_time_1e18_per_ohm_m_s": {"300 K": [0.13, 1.3, 9.1, 39], "600 K": [0.1, 0.99, 7.4, 37], "900 K": [0.099, 0.68, 5.7, 33]}, "conductivity_over_relaxation_time_by_axis_1e18_per_ohm_m_s": {"best conducting": {"300 K": [0.2, 1.9, 14, 54], "600 K": [0.16, 1.5, 11, 53], "900 K": [0.15, 1.0, 8.6, 49]}, "second": {"300 K": [0.1, 0.99, 6.8, 32], "600 K": [0.08, 0.76, 5.6, 29], "900 K": [0.075, 0.52, 4.4, 26]}, "third": {"300 K": [0.093, 0.88, 6.1, 30], "600 K": [0.071, 0.69, 5.2, 29], "900 K": [0.069, 0.48, 4.1, 25]}}, "undoped_seebeck_coefficient_microvolt_per_K": {"600 K": -118, "900 K": 20}, "undoped_seebeck_coefficient_with_scattering_by_density_of_states_microvolt_per_K": {"600 K": -681, "900 K": -417}, "undoped_seebeck_coefficient_by_axis_microvolt_per_K": {"best conducting": {"600 K": -86, "900 K": 56}, "second": {"600 K": -174, "900 K": -32}, "third": {"600 K": -130, "900 K": -9}}, "undoped_conductivity_over_relaxation_time_1e18_per_ohm_m_s": {"600 K": 0.0023, "900 K": 0.069}, "undoped_conductivity_over_relaxation_time_by_axis_1e18_per_ohm_m_s": {"best conducting": {"600 K": 0.0036, "900 K": 0.11}, "second": {"600 K": 0.0017, "900 K": 0.05}, "third": {"600 K": 0.0016, "900 K": 0.047}}, "undoped_carriers_of_each_sign_per_cm3": {"600 K": 1.4e+16, "900 K": 5.3e+17}, "fermi_level_above_the_conduction_band_bottom_eV": {"300 K": [-0.04, 0.04, 0.18, 0.38], "600 K": [-0.15, -0.02, 0.14, 0.35], "900 K": [-0.29, -0.12, 0.07, 0.31]}, "conductivity_mass_in_electron_masses": {"300 K": [0.21, 0.22, 0.31, 0.72], "600 K": [0.27, 0.28, 0.38, 0.77], "900 K": [0.41, 0.42, 0.5, 0.85]}, "seebeck_mass_in_electron_masses": {"300 K": [0.33, 0.33, 0.49, 1.6], "600 K": [0.42, 0.44, 0.62, 1.7], "900 K": [0.67, 0.68, 0.85, 1.6]}, "highest_power_factor_over_relaxation_time_1e10_W_per_m_K2_s": {"300 K": 9.2, "600 K": 32, "900 K": 55}, "doping_at_that_power_factor_per_cm3": {"300 K": 1e+21, "600 K": 1e+21, "900 K": 1e+21}, "seebeck_coefficient_at_that_power_factor_microvolt_per_K": {"300 K": -49, "600 K": -93, "900 K": -128}, "with_a_coefficient_of_at_least_100_microvolt_per_K": {"highest_power_factor_over_relaxation_time_1e10_W_per_m_K2_s": {"300 K": 3.7, "600 K": 28}, "doping_at_that_power_factor_per_cm3": {"300 K": 2e+19, "600 K": 7e+20}, "seebeck_coefficient_at_that_power_factor_microvolt_per_K": {"300 K": -133, "600 K": -101}}, "gap_of_these_bands_eV": 0.87}, "structure": {"cell": {"a": 7.542, "b": 4.278, "c": 10.382, "beta": 90.66}, "sites": [["Te", "2a", 0, 0, 0], ["Se", "2b", 0, 0.9516, 0.5], ["Se", "4c", 0.1146, 0.6126, 0.3391], ["Se", "4c", 0.1149, 0.6164, 0.824]], "relaxed_in": "r²SCAN+rVV10", "starting_structure": "a calculated one, made by putting other elements into a structure from the Materials Project or the Crystallography Open Database and relaxing it with the learned potential PET-OMat"}, "ground_state": {"method": "r²SCAN+rVV10", "program": "dft", "energy_above_hull_meV_per_atom": 1, "magnetic_order": "none"}, "notes_on_the_results": {"notes": ["The undoped crystal's own electrons and holes change the coefficient by 10 μV/K or more up to 10¹⁸ per cm³ at 900 K, and the second set's often at heavier doping and lower temperature too. Those values hang on the gap, and on giving electrons and holes the same relaxation time. r²SCAN usually makes a gap too narrow. HSE06 gives these bands a gap of 1.30 eV.", "The bands have a gap of 0.87 eV, against a gap of 0.93 eV without spin–orbit coupling.", "Within 0.3 eV of their bottom, the conduction bands have minima at a point near k = (1, 0.33, 0) (2 valleys) and at Γ (one valley, 0.22 eV higher). Here k is in the reciprocal axes of the conventional cell. Valleys with a barrier of under 15 meV between them count as one. Where two bands cross, the interpolation can make the crossing look like a valley.", "The sums count the calculated bands' states within 1.2 eV of the band edges, with BoltzTraP2's limit on the Fermi function's argument (fd._FD_XMAX) set to 60. For the second set, our script finds the mean squared velocity at each energy in bins of 0.005 meV, on up to eight randomly shifted k-meshes.", "BoltzTraP2 interpolated the bands from 4,788 k-points that symmetry leaves distinct, and misses further points near the edges by about 3 meV. The crystal's lattice planes lie up to 10.4 Å apart, so each k-point near a band edge was put on a line of 16 across the zone, at right angles to those planes. As a check, the sums were repeated with lines of half as many, and with a Fourier series that is smoother from one line to the next, each time with other random shifts. That changes the given tables of Seebeck coefficients and conductivities by 3% or less, with a coefficient's size taken as at least 86 μV/K and at most 500.", "The undoped values hang on the gap, and the coefficient above all on the assumption that electrons and holes have the same relaxation time. At 900 K the two sets disagree even in its sign, so the bands alone don't settle it. At 600 K they hold only for a perfect crystal, since a real one's defects can outnumber so few carriers. At 300 K so few carriers cross the gap that they aren't given.", "The highest power factor is sought among the dopings of 10¹⁷ to 10²¹ per cm³ that give the coefficient the carriers' own sign, and leave the Fermi level within 0.5 eV of the gap. At 300, 600 and 900 K it is still rising at one of those limits. At 300 and 600 K its coefficient is under 100 μV/K in size, so the carriers' own conduction of heat would leave a poor thermoelectric.", "The remaining notes are on the crystal's structure and ground state.", "The crystal's relaxation began in space group P1 with 6 atoms in the primitive cell, and ended within 0.03 Å of the higher symmetry of space group C2."]}, "run_times": {"this_property": ["r²SCAN single point, 2 runs (6 atoms): 14 s (60 k-points) and 28 s (252 k-points) on 4 vCPUs (Intel Xeon).", "r²SCAN single point with band energies, 4 runs (6 atoms, 60 k-points): from 8 s (bands at 15 k-points) to 53 s (bands at 166 k-points) on 4 vCPUs, summing to 93 s.", "r²SCAN+SOC single point with band energies, 3 runs (6 atoms, 60 k-points): from 41 s (bands at 127 k-points) to 58 s (bands at 308 k-points) on 16 vCPUs (AMD EPYC), summing to 2.5 min.", "r²SCAN+SOC single point with band energies, 17 runs (6 atoms, 60 k-points): from 2.5 min (bands at 243 k-points) to 5.4 min (bands at 242 k-points) on 4 vCPUs (Intel Xeon), summing to 55 min.", "BoltzTraP2, band interpolation and Boltzmann transport, 2 runs (6 atoms, 18 bands, 4,788 irreducible k-points): 5.0 to 5.9 min each on 16 vCPUs (AMD EPYC).", "BoltzTraP2, band interpolation and Boltzmann transport (6 atoms, 18 bands, 2,396 irreducible k-points): 67 s on 4 vCPUs (AMD EPYC).", "BoltzTraP2, band interpolation and search for valleys (6 atoms, 18 bands, 670 irreducible k-points): 7 s on 4 vCPUs (AMD EPYC).", "Together these used 7.5 vCPU-hours."]}}